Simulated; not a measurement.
{"formula": "SrCu2O2", "space_group": "I4_1/amd", "property": "an insulator's quasiparticle gap, as photoemission measures it", "method": {"name": "G₀W₀, starting from the crystal as relaxed in r²SCAN", "program": "dft", "settings": {"start": "HSE06"}, "as_run": ["G₀W₀ from HSE06, by the DFT code, on the structure that r²SCAN relaxed in the DFT code, with the screening's full dependence on frequency and without spin–orbit coupling or phonons."], "by_quantity": ["band gap, least direct gap: G₀W₀ from HSE06"], "in_general": "One step of many-body perturbation theory corrects a starting functional's band edges for screened exchange and correlation. Excitons, phonons and spin–orbit coupling, which usually lower absorption edges, are left out. Started from r²SCAN it averaged 0.1 eV above 24 simple solids' measured gaps, and started from HSE06 0.3, scattering by 0.2. Those tests extrapolated the basis, where this calculation takes the DFT code's correction for it, and their errors needn't hold where compact d or f levels form a band edge. The DFT code calculates the quasiparticle levels. Our own scripts extrapolate them in k-points, apply the DFT code's correction for the incomplete basis, interpolate the corrections onto the crystal's denser bands, and for heavy atoms may estimate spin–orbit coupling from its effect in r²SCAN."}, "notes": ["G₀W₀ from HSE06, by the DFT code, on the structure that r²SCAN relaxed in the DFT code, with the screening's full dependence on frequency and without spin–orbit coupling or phonons."], "caution": "Some of these results are doubtful; see the notes after them.", "structure": {"origin_choice": 2, "cell": {"a": 5.459, "c": 9.795}, "sites": [["Sr", "4a", 0, 0.75, 0.125], ["Cu", "8d", 0, 0, 0.5], ["O", "8e", 0, 0.25, 0.1251]], "relaxed_in": "r²SCAN", "starting_structure": "a calculated one from the Materials Project"}, "values": {"band_gap_by_G₀W₀_from_HSE06_in_eV": 3.82, "least_direct_gap_by_G₀W₀_from_HSE06_in_eV": 3.82, "excess_of_the_least_direct_gap_over_the_band_gap_by_G₀W₀_from_HSE06_in_eV": 0}, "notes_on_the_results": {"notes": ["Band gap by G₀W₀: 3.82 eV, direct, at Γ.", "In HSE06, G₀W₀'s two edge states lie 3.19 eV apart. With bare exact exchange in place of HSE06's exchange and correlation they would lie 11.5 eV apart, so screening takes back 7.7 eV. The quasiparticles' weights Z are 0.74 at the top and 0.82 at the bottom.", "Convergence: 32 k-points, with the screening and the empty bands cut off at 100 eV, give an unconverged 2.99 eV between the final edge states. Extrapolating the mesh, from 16 and 32 points, changes that by −0.01 eV. The DFT code's own correction for the incomplete basis, taken from two further runs on that finer mesh, one without it and one with it and with the program's own choice of bands and screening cutoff, changes those states' separation by +0.84 eV. The numerical error is about ±0.34 eV, mostly from the basis. That error's share from the basis isn't measured for this crystal, but is taken as 40% of the correction, and at least 0.25 eV.", "The compact d levels of Cu converge very slowly with the basis in GW, so where they form a band edge, the gap rests on the DFT code's correction for that basis, and may be off by a few tenths of an eV. Spin–orbit coupling narrows r²SCAN's gap by 0.04 eV."], "on_the_method": {"caveats": ["The compact d levels of Cu converge very slowly with the basis in GW, so where they form a band edge, the gap rests on the DFT code's correction for that basis, and may be off by a few tenths of an eV.", "The numerical error is about ±0.34 eV, mostly from the basis. That error's share from the basis isn't measured for this crystal, but is taken as 40% of the correction, and at least 0.25 eV."], "uncertainty_of_the_calculation": {"band gap": "0.34 eV"}}}, "run_times": {"this_calculation": ["G₀W₀@HSE06 quasiparticle energies with their ground state, 2 runs (10 atoms, 391 bands, 100 eV screening cutoff): 34 s (16 k-points) and 51 s (32 k-points) on 4 vCPUs (AMD EPYC).", "G₀W₀@HSE06 quasiparticle energies without the basis correction, with their ground state (10 atoms, 32 k-points, 391 bands, 100 eV screening cutoff): 47 s on 4 vCPUs (Intel Xeon).", "G₀W₀@HSE06 quasiparticle energies with the basis correction, with their ground state (10 atoms, 32 k-points, 280 bands, 101 eV screening cutoff): 28 s on 4 vCPUs (Intel Xeon).", "r²SCAN single point with band energies (10 atoms, 75 k-points, bands at 4 k-points): 10 s on 4 vCPUs (AMD EPYC).", "r²SCAN+SOC single point with band energies (10 atoms, 75 k-points, with a search for the band edges over many further k-points): 8 s on 16 vCPUs (AMD EPYC).", "Together these used 13 vCPU-minutes."]}}